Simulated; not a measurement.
{"formula": "ZnS", "space_group": "P3m1", "property": "Bader charges", "method": {"name": "r²SCAN, with Bader's analysis of the density", "program": "our DFT code", "known_error": "In our tests on over 100 crystals, our DFT code's and VASP's mean charges of an element differed by 0.01 e in the median, and by about 0.3 e at most, in perchlorates, where our DFT code's match a calculation with all the electrons."}, "notes": ["A Bader charge is not an oxidation state: in a salt it's usually smaller, and in an alloy it also counts how the atoms share the space.", "Our own script averages the atoms' charges, and gives any maximum of the density on a bond between two like atoms of a non-metal or metalloid to those atoms.", "The remaining notes are on the crystal's structure and ground state.", "The gap in r²SCAN is typically 20 to 30% too narrow, by our tests."], "structure": {"cell": {"a": 3.81, "c": 74.755}, "sites": [["Zn", "1a", 0, 0, 0], ["Zn", "1a", 0, 0, 0.0834], ["Zn", "1a", 0, 0, 0.1667], ["Zn", "1a", 0, 0, 0.2501], ["Zn", "1a", 0, 0, 0.375], ["Zn", "1a", 0, 0, 0.4584], ["Zn", "1a", 0, 0, 0.625], ["Zn", "1a", 0, 0, 0.7084], ["Zn", "1a", 0, 0, 0.8751], ["Zn", "1b", "1/3", "2/3", 0.0417], ["Zn", "1b", "1/3", "2/3", 0.2084], ["Zn", "1b", "1/3", "2/3", 0.3334], ["Zn", "1b", "1/3", "2/3", 0.5], ["Zn", "1b", "1/3", "2/3", 0.5834], ["Zn", "1b", "1/3", "2/3", 0.75], ["Zn", "1b", "1/3", "2/3", 0.8334], ["Zn", "1b", "1/3", "2/3", 0.9168], ["Zn", "1c", "2/3", "1/3", 0.1251], ["Zn", "1c", "2/3", "1/3", 0.2917], ["Zn", "1c", "2/3", "1/3", 0.4167], ["Zn", "1c", "2/3", "1/3", 0.5417], ["Zn", "1c", "2/3", "1/3", 0.6667], ["Zn", "1c", "2/3", "1/3", 0.7917], ["Zn", "1c", "2/3", "1/3", 0.9584], ["S", "1a", 0, 0, 0.0312], ["S", "1a", 0, 0, 0.1146], ["S", "1a", 0, 0, 0.198], ["S", "1a", 0, 0, 0.2813], ["S", "1a", 0, 0, 0.4062], ["S", "1a", 0, 0, 0.4896], ["S", "1a", 0, 0, 0.6562], ["S", "1a", 0, 0, 0.7396], ["S", "1a", 0, 0, 0.9063], ["S", "1b", "1/3", "2/3", 0.073], ["S", "1b", "1/3", "2/3", 0.2397], ["S", "1b", "1/3", "2/3", 0.3646], ["S", "1b", "1/3", "2/3", 0.5312], ["S", "1b", "1/3", "2/3", 0.6146], ["S", "1b", "1/3", "2/3", 0.7812], ["S", "1b", "1/3", "2/3", 0.8646], ["S", "1b", "1/3", "2/3", 0.948], ["S", "1c", "2/3", "1/3", 0.1563], ["S", "1c", "2/3", "1/3", 0.323], ["S", "1c", "2/3", "1/3", 0.448], ["S", "1c", "2/3", "1/3", 0.573], ["S", "1c", "2/3", "1/3", 0.698], ["S", "1c", "2/3", "1/3", 0.823], ["S", "1c", "2/3", "1/3", 0.9896]], "relaxed_in": "r²SCAN", "starting_structure": "a calculated one from the Materials Project"}, "values": {"mean_charges_e": {"Zn": 0.97, "S": -0.97}, "mean_basin_volumes_Å3": {"Zn": 13.1, "S": 26.0}}, "ground_state": {"method": "r²SCAN", "program": "our DFT code", "energy_above_hull_meV_per_atom": 0, "magnetic_order": "none"}, "run_times": {"this_property": ["Our DFT code, r²SCAN single point with Bader charges (48 atoms, 100 k-points): 57 s on 16 vCPUs (Intel Xeon)."]}}